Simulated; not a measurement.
{"formula": "Cs2HgO2", "space_group": "I4/mmm", "property": "relaxed structure and formation energy", "method": {"name": "r²SCAN+rVV10", "program": "our DFT code", "known_error": "On compounds with a large volume per atom in our tests, it missed measured formation enthalpies by 0.06 eV per atom and volumes by 1.7% on average. Its competing phases and elements may have used one too. Put on one zero, their energies agreed within 0.13 meV per atom in nine of ten, but about one magnetic run in fifty ended in another state."}, "notes": ["A learned potential took the relaxation's first steps, and DFT finished it. No distortion of lower symmetry was looked for, except any that an order of spins or orbitals brings, so the crystal may be unstable against one.", "The values with spin–orbit coupling rest on a further run, with no atom moved. All the others leave it out. In our tests on six compounds, our DFT code and VASP differed by 0.01 eV per atom on average in the coupling's effect on the formation energy.", "The hull is built from a list of measured and predicted phases of these elements, in the same method. Most of those were relaxed by a learned potential and then loosely by DFT, which in a few left the potential's cell as it was.", "The formation energy is relative to bcc Cs, solid Hg and O₂ molecules.", "Our list of phases has no other structure of this formula, so none was compared.", "The gap in r²SCAN+rVV10 is typically 20 to 30% too narrow, by our tests."], "values": {"formation_energy_eV_per_atom": -1.201, "energy_above_hull_meV_per_atom": 0, "cohesive_energy_eV_per_atom": 2.8, "band_gap_eV": 2.46, "gap_is_direct": false, "least_direct_gap_eV": 2.61, "density_g_per_cm3": 6.04, "volume_Å3_per_atom": 27.4, "magnetic_order": "none", "formation_energy_with_spin_orbit_eV_per_atom": -1.215, "band_gap_with_spin_orbit_eV": 2.44, "least_direct_gap_with_spin_orbit_eV": 2.54, "dimensions_of_bonding": 3, "is_polar": false, "nearest_neighbours_Å": {"Hg–O": 1.96, "Cs–O": 2.9}, "neighbours": {"Cs": "5 O (1 at 2.90 and 4 at 3.10 Å) [CsO₅ square pyramid]", "Hg": "2 O at 1.96 Å (180° apart)", "O": "1 Hg at 1.96 Å and 5 Cs (1 at 2.90 and 4 at 3.10 Å)"}, "shortest_distances_of_other_pairs_Å": {"Cs–Hg": 3.89, "Cs–Cs": 3.95}, "lowest_mixture_of_other_formulas": [{"formula": "Cs2O2", "space_group": "Immm", "share_of_atoms": 0.8, "formation_energy_eV_per_atom": -1.225, "structure_is_from": "the Materials Project"}, {"formula": "Hg", "share_of_atoms": 0.2}], "energy_above_that_mixture_meV_per_atom": -221}, "measured": ["Measured at an unlisted temperature: a = 4.350 Å and c = 14.510 Å (Hoppe and Röhrborn, Zeitschrift für anorganische und allgemeine Chemie 329, 110, 1964; COD 1537428). The relaxed volume is 0.2% smaller. In the measured cell, the relaxed fractional coordinates put every atom within 0.11 Å of its measured place.", "Measured: volume 27.46 Å³/atom (diffraction)."], "structure": {"cell": {"a": 4.347, "c": 14.501}, "sites": [["Cs", "4e", 0, 0, 0.3355], ["Hg", "2a", 0, 0, 0], ["O", "4e", 0, 0, 0.1354]], "relaxed_in": "r²SCAN+rVV10", "before_relaxation": {"source": "a measured one from the Crystallography Open Database", "space_group": "I4/mmm", "cell": {"a": 4.35, "c": 14.51}, "sites": [["Cs", "4e", 0, 0, 0.343], ["Hg", "2a", 0, 0, 0], ["O", "4e", 0, 0, 0.136]]}}, "notes_on_the_results": {"notes": ["The relaxed crystal is itself among the listed phases, one from the Materials Project, and the Materials Project or the COD lists a sample in its space group.", "No moments survive from a start with parallel spins.", "The band gap is indirect, from the zone-boundary point k = (0.5, 0.5, 0) to a point near k = (0.43, 0, 0). The least direct gap lies at the zone-boundary point k = (0.5, 0.5, 0). Here k is in the reciprocal axes of the conventional cell."]}, "run_times": {"relaxation_and_ground_state": ["Our DFT code, r²SCAN+rVV10 single point, 3 runs (5 atoms): from 5 s (75 k-points, spin-polarised) to 8 s (288 k-points) on 4 vCPUs (AMD EPYC), summing to 18 s.", "Our DFT code, r²SCAN+rVV10 relaxation (5 atoms, 75 k-points, 6 steps): 6 s on 4 vCPUs (AMD EPYC).", "Our DFT code, r²SCAN+rVV10 single point with band energies, 2 runs (5 atoms, 64 k-points): 5 s (bands at 11 k-points) and 8 s (bands at 54 k-points) on 4 vCPUs (AMD EPYC).", "Our DFT code, r²SCAN+rVV10+SOC single point with band energies (5 atoms, 75 k-points, bands at 11 k-points): 9 s on 4 vCPUs (AMD EPYC).", "Together these used 3.1 vCPU-minutes."]}}